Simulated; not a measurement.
{"formula": "ScCrO3", "space_group": "P2_13", "property": "relaxed structure and formation energy", "method": {"name": "r²SCAN+U (U = 1 eV on Cr)", "program": "dft", "known_error": "On oxides and halides with a U in our tests, it missed measured formation enthalpies by 0.03 eV per atom and volumes by 1% on average. Its competing phases and elements may have used any of our builds. Put on one zero, their energies agreed within 0.13 meV per atom in nine of ten, but about one magnetic run in fifty ended in another state."}, "notes": ["A learned potential took the relaxation's first steps, and DFT finished it. No distortion of lower symmetry was looked for, except any that an order of spins or orbitals brings, so the crystal may be unstable against one.", "The hull is built from a list of measured and predicted phases of these elements, in the same method. Most of those were relaxed by a learned potential and then loosely by DFT, which in a few left the potential's cell as it was.", "The energies of the metals with a U, and of O₂, F₂ and Cl₂, each have a shift that is fitted to measured formation enthalpies.", "The formation energy is relative to hcp Sc (ferromagnetic in r²SCAN, unlike the real metal; the moments lower that metal by about 40 meV per Sc atom), Cr's fitted energy and O₂'s fitted energy.", "In our tests on oxides, the gap in r²SCAN with a U missed measured ones by 0.5 eV on average, and was about as often too wide as too narrow.", "r²SCAN+U can choose the wrong magnetic order, or give one to a crystal that really has none."], "values": {"formation_energy_eV_per_atom": -3.079, "energy_above_hull_meV_per_atom": 87, "band_gap_eV": 2.99, "gap_is_direct": true, "least_direct_gap_eV": 2.99, "density_g_per_cm3": 4.46, "volume_Å3_per_atom": 10.8, "magnetic_order": "antiferromagnetic", "kind_of_order_is_decided_in_this_method": true, "net_moment_μB_per_formula_unit": 0.0, "dimensions_of_bonding": 3, "is_polar": false, "nearest_neighbours_Å": {"Cr–O": 2.01, "Sc–O": 2.05}, "neighbours": {"Sc": "6 O (3 at 2.05 and 3 at 2.15 Å)", "Cr": "6 O (3 at 2.01 and 3 at 2.03 Å) [CrO₆ octahedron, angles 81 to 110°]", "O": "2 Cr at 2.01 and 2.03 Å and 2 Sc at 2.05 and 2.15 Å"}, "shortest_distances_of_other_pairs_Å": {"Sc–Cr": 2.86, "Sc–Sc": 3.68, "Cr–Cr": 3.71}, "lowest_mixture_of_other_formulas": [{"formula": "Sc3CrO6", "space_group": "R-3", "share_of_atoms": 0.667, "formation_energy_eV_per_atom": -3.561, "structure_is_from": "Alexandria"}, {"formula": "Cr2O3", "space_group": "R-3c", "share_of_atoms": 0.333, "formation_energy_eV_per_atom": -2.375, "structure_is_from": "the Materials Project"}], "energy_above_that_mixture_meV_per_atom": 87}, "structure": {"cell": {"a": 6}, "sites": [["Sc", "4a", 0.368, 0.368, 0.368], ["Cr", "4a", 0.0929, 0.0929, 0.0929], ["O", "12b", 0.0211, 0.277, 0.3625]], "relaxed_in": "r²SCAN+U (U = 1 eV on Cr)", "before_relaxation": {"source": "a calculated one from the Alexandria database", "space_group": "P2_13", "cell": {"a": 6.083}, "sites": [["Sc", "4a", 0.3681, 0.3681, 0.3681], ["Cr", "4a", 0.0929, 0.0929, 0.0929], ["O", "12b", 0.0224, 0.2753, 0.3652]]}}, "notes_on_the_results": {"notes": ["Through its 6 O, Sc shares a face with 1 Cr, edges with 3 Cr, and corners with 6 Sc (Sc–O–Sc 122°) and 3 Cr. Through its 6 O, Cr shares a face with 1 Sc, edges with 3 Sc, and corners with 3 Sc and 6 Cr (Cr–O–Cr 134°).", "Another structure of this formula, one from the Materials Project in space group Pnma, lies 63 meV per atom below the crystal. That structure has a formation energy of −3.142 eV per atom and 10.0 Å³ per atom, and is listed with 20 atoms in its primitive cell. On its own mesh of k-points, that structure's gap is 2.9 eV in r²SCAN+U (a full calculation may find another magnetic order, and a gap that differs by about 1 eV). The Materials Project or the COD lists a sample in that space group.", "Occupations of the d shells' natural orbitals, out of 1 for each spin, with U = 1 eV on Cr: Cr, majority 0.98 × 3, 0.31, 0.30 and minority 0.24, 0.23, 0.10, 0.09 × 2.", "The band gap is direct, at Γ. The valence bands are as high at X, to within 0.01 eV."]}, "run_times": {"relaxation_and_ground_state": ["The learned potential PET-OMat, first guess at the structure, which DFT may not use (20 atoms): 12 s on 4 vCPUs (Intel Xeon).", "r²SCAN+U single point, 5 runs (20 atoms, spin-polarised): from 12 s (54 k-points, light settings) to 35 s (4×4×4 k-mesh, light settings) on 4 vCPUs, summing to 95 s.", "r²SCAN+U single point, 8 runs (spin-polarised): from 7 s (20 atoms, 250 k-points) to 25 s (20 atoms, 200 k-points) on 16 vCPUs (AMD EPYC), summing to 2.4 min.", "r²SCAN+U relaxation, 3 runs (20 atoms, 54 k-points, spin-polarised): from 12 s (5 steps) to 16 s (4 steps) on 16 vCPUs (AMD EPYC), summing to 42 s.", "r²SCAN+U single point (20 atoms, 54 k-points, light settings): 7 s on 4 vCPUs (AMD EPYC).", "r²SCAN+U single point with band energies, 3 runs (20 atoms, 200 k-points, spin-polarised): from 21 s (bands at 31 k-points) to 42 s (bands at 114 k-points) on 16 vCPUs (AMD EPYC), summing to 92 s.", "Together these used 82 vCPU-minutes."]}}